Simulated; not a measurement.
{"formula": "Ag2B2SeS3", "space_group": "C2", "property": "spin–orbit splittings at the band edges", "method": {"name": "r²SCAN with spin–orbit coupling", "program": "dft", "known_error": "In our tests on 11 semiconductors with no atom heavier than tellurium, r²SCAN's split-off energies were typically 5% under the measured ones (in Carrier and Wei, arXiv:cond-mat/0403409), while its gaps are usually too narrow, and its spin splittings have had only one test against measurement (Sakano et al., arXiv:1205.3005)."}, "notes": ["The bands, and so the gap, were made self-consistent with spin–orbit coupling, with no atom moved.", "Coordinates of k are in the reciprocal axes of the conventional cell.", "The remaining notes are on the crystal's structure and ground state.", "r²SCAN puts Cu's and Ag's filled d levels too high, so such a compound's gap is typically 0.6 to 1.1 eV too narrow, and can close."], "values": {"r²SCAN_gap_without_the_coupling_eV": 2.17, "r²SCAN_gap_with_the_coupling_eV": 2.14, "valence_top_at": "near k = (0.89, 0, −0.43)", "conduction_bottom_at": "Γ", "valence_spin_splitting_meV": 57, "valence_spin_splitting_coefficient_α_eV_Å": 0.46, "conduction_spin_splitting_meV": 0, "conduction_spin_splitting_coefficient_α_eV_Å": 0.1}, "structure": {"cell": {"a": 10.075, "b": 5.472, "c": 5.699, "beta": 121.21}, "sites": [["Ag", "4c", 0.1391, 0, 0.8991], ["B", "4c", 0.1289, 0.463, 0.3893], ["Se", "2a", 0, 0.6348, 0], ["S", "2b", 0, 0.296, 0.5], ["S", "4c", 0.2593, 0.2235, 0.3529]], "relaxed_in": "r²SCAN", "starting_structure": "a guess, made by putting other elements into a known structure and scaling its cell"}, "ground_state": {"method": "r²SCAN", "program": "dft", "energy_above_hull_meV_per_atom": 83, "magnetic_order": "none"}, "notes_on_the_results": {"notes": ["Without the coupling, neither edge is a threefold level that lies clear of the other bands, so no split-off energy is given.", "Spins at the valence edge: the band's two branches lie 57 meV apart. The edge lies 0.080 Å⁻¹ from the zone-boundary point k = (1, 0, −0.5), where time reversal makes them meet, and 23 meV higher than the band there. Near that point they part by 2αk, with a linear coefficient α of 0.46 eV Å along [1 0 −2] and 0.05 across it. The spins keep mostly to one axis, roughly along [1 0 3]. Their component along it makes up 99% of their squared length, with each direction of k weighted by its splitting squared. By the same measure, Rashba's pattern makes up 49%.", "Spins at the conduction edge: the band's two branches lie within 1 meV of each other. Near Γ they part by 2αk, with a linear coefficient α of 0.10 eV Å roughly across [2 0 3] and next to nothing along it. The spins point towards the point or away from it, in a radial pattern, one way where k lies roughly along [0 0 1] and the other way where it lies across that. Their component along any one axis makes up at most 57% of their squared length, with each direction of k weighted by its splitting squared. By the same measure, Rashba's pattern makes up 4%."]}, "run_times": {"this_property": ["r²SCAN+SOC single point with band energies (8 atoms, 72 k-points, with a search for the band edges over many further k-points): 18 s on 16 vCPUs (AMD EPYC)."]}}